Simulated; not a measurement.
{"formula": "Y6ZnTe3Se2", "space_group": "C2/m", "property": "band gap", "method": {"name": "HSE06, without phonons or spin–orbit coupling, but for the values that name the coupling", "program": "dft", "known_error": "In our tests HSE06 closed several narrow gaps, of up to 0.3 eV, and an optical one of 0.75 eV. A zero can also be false where the real crystal has a lower symmetry."}, "notes": ["The calculation keeps the crystal's symmetry, so it could miss a gap that needs orbitals or charges to order, or atoms to pair."], "structure": {"cell": {"a": 7.269, "b": 12.565, "c": 7.41, "beta": 108.94}, "sites": [["Y", "4i", 0.2467, 0, 0.7757], ["Y", "8j", 0.2343, 0.161, 0.2214], ["Zn", "2a", 0, 0, 0], ["Te", "2d", 0, 0.5, 0.5], ["Te", "4h", 0, 0.1716, 0.5], ["Se", "4g", 0, 0.3344, 0]], "relaxed_in": "r²SCAN+rVV10", "starting_structure": "a calculated one from the Alexandria database"}, "values": {"band_gap_eV": 0.0, "band_gap_with_spin_orbit_eV": 0.0}, "ground_state": {"method": "r²SCAN+rVV10", "program": "dft", "energy_above_hull_meV_per_atom": 0, "band_gap_eV": 0.0, "band_gap_with_spin_orbit_eV": 0.0, "magnetic_order": "none"}, "notes_on_the_results": {"notes": ["When HSE06 is made self-consistent with spin–orbit coupling, there is still no gap."]}, "run_times": {"this_property": ["HSE06 single point with band energies (12 atoms, 60 k-points, bands at 10 k-points): 49 s on 16 vCPUs (AMD EPYC).", "r²SCAN+SOC single point with band energies (12 atoms, 100 k-points, with a search for the band edges over many further k-points): 41 s on 16 vCPUs (AMD EPYC).", "HSE06+SOC single point with band energies (12 atoms, 60 k-points, bands at 5 k-points): 4.5 min on 32 vCPUs (AMD EPYC).", "r²SCAN single point (12 atoms, 30 k-points): 11 s on 4 vCPUs (AMD EPYC).", "r²SCAN single point (12 atoms, 288 k-points): 14 s on 16 vCPUs (AMD EPYC).", "r²SCAN single point with band energies (12 atoms, 160 k-points, bands at 241 k-points): 24 s on 16 vCPUs (AMD EPYC).", "Together these used 3.0 vCPU-hours."]}}